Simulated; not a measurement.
{"formula": "MnCu4", "space_group": "I4/m", "property": "magnetic moments under pressure", "method": {"name": "r²SCAN, from cells of slightly less and more volume with the shape and atoms relaxed, at 0 K", "program": "dft", "known_error": "In our tests of r²SCAN on three strongly magnetic metals, the net moment's fall with pressure was within 12% of the measured one in two of them, but three times too small in YFe₂, and in 29 crystals whose d ln m/d ln V was 1 or more, another meta-GGA found no magnetic order in half, and typically differed by a factor of two in the rest."}, "notes": ["The remaining notes are on the crystal's structure and ground state.", "r²SCAN can give a metal moments that are too large, or that the real one lacks, and can choose the wrong order."], "structure": {"cell": {"a": 5.789, "c": 3.593}, "sites": [["Mn", "2a", 0, 0, 0], ["Cu", "8h", 0.1973, 0.4013, 0]], "relaxed_in": "r²SCAN", "starting_structure": "a calculated one from the Alexandria database"}, "values": {"log_moment_slope_with_log_volume": 0.37, "hydrostatic_bulk_modulus_GPa": 143}, "ground_state": {"method": "r²SCAN", "program": "dft", "energy_above_hull_meV_per_atom": 0, "magnetic_order": "ferromagnetic"}, "notes_on_the_results": {"notes": ["With 2% less and more volume (steps of 0.02 in ln V), and the shape and atoms relaxed, in the same magnetic order, the pressure changes by +3.00 and −2.72 GPa, which is a bulk modulus of 143 GPa. Each 1% of volume changes a by 0.34% and c by 0.31%.", "The integral of the spin density's size, which is 0.93 μB per atom, changes by −0.75% when squeezed and by +0.73% when stretched, so d ln m/d ln V is 0.37. The net moment changes by −0.034 and +0.034 μB per formula unit."]}, "run_times": {"this_property": ["r²SCAN relaxation in a fixed cell, 7 runs (5 atoms, 1,440 k-points, spin-polarised): from 12 s (1 step) to 19 s (3 steps) on 16 vCPUs (AMD EPYC), summing to 1.8 min."]}}